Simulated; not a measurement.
{"formula": "Li2ZnCl4", "space_group": "Fd-3m", "property": "lattice thermal conductivity", "of": {"temperature_K": 600}, "method": {"name": "the phonons' Boltzmann equation with three-phonon, four-phonon and isotope scattering, and wave-like tunnelling between branches, on forces from r²SCAN", "program": "The DFT code, phono3py 4.13 and FourPhonon 1.3, with our own scripts for the force constants", "known_error": "In our tests near 300 K, some in PBEsol, crystals that were too anharmonic for this method or had imaginary modes came out at 0.3 to 4 times the measured value."}, "notes": ["Wavevectors q are in the reciprocal axes of the conventional cell.", "The remaining notes are on the crystal's structure and ground state.", "The gap of a halide in r²SCAN is typically 25 to 35% too narrow, by our tests."], "caution": "Some of these results are doubtful; see the notes after them.", "values": {"conductivity_W_per_m_K": null}, "structure": {"origin_choice": 2, "cell": {"a": 10.318}, "sites": [["Li", "16c", 0, 0, 0], ["Zn", "8b", 0.375, 0.375, 0.375], ["Cl", "32e", 0.247, 0.247, 0.247]], "relaxed_in": "r²SCAN", "starting_structure": "a measured one from the Crystallography Open Database"}, "ground_state": {"method": "r²SCAN", "program": "dft", "energy_above_hull_meV_per_atom": 0, "magnetic_order": "none"}, "notes_on_the_results": {"notes": ["The conductivity isn't settled, since in displacements as large as thermal motion's at 600 K the cubic forces are 37.5% of the harmonic ones, and we trust force constants of the lattice at rest only up to 30%. The fitted force constants give no imaginary phonon.", "Its phonons' widths are on average 26.2% of their frequencies, counting none as over 100%, where we trust this perturbation theory only up to 8%. Without four-phonon scattering, whose calculated rates are unsure once they are so high, the mean width would be 13.8%. The solution itself came to 1.13 W/(m K), as a mean over directions. That and the figures below may be far off, and count as no values. In our tests, crystals that were too anharmonic mostly came out at 0.4 to 0.9 times their measured conductivities, but CuI at 4 times. The force constants were fitted to the forces in 44 randomly displaced supercells, with Born charges found by perturbation theory with r²SCAN.", "The heat capacity is 2.07 MJ/(m³ K). In displacements as large as classical thermal motion's, the cubic forces are 38% of the harmonic ones. The strongest bonds set that figure, which says little of a loosely held atom. Over all the modes, most of which carry little heat, the phonons' widths are on average 26.2% of their frequencies, and would be 13.8% without four-phonon scattering. Four-phonon collisions make 20% of the scattering of those that carry the heat.", "Half of the heat is carried by phonons below 46 cm⁻¹, and nine tenths below 104, in a spectrum that reaches 367. Half is carried by free paths of over 8.7 nm, in modes that hold 0.73% of the heat capacity. Half is carried by phonons that are faster than 2.6 km/s, and half by those that live longer than 2.9 ps. These medians follow whichever modes still carry the heat, so more scattering can raise them.", "By frequency, in steps of 20 cm⁻¹ from zero, the shares of the heat are 6, 35, 27, 17, 5, 3 and 3%, with 4% above 140. By branch, counted from the lowest at each wavevector, the first 6 carry 22, 36, 23, 2, 2 and 2%, and the other 36 together 13%.", "These are the 8 modes with the largest shares of the heat on this mesh of 729 wavevectors, each with its number of equivalent wavevectors, its frequency, speed and lifetime, and their joint share: branch 3 at q = (1/9, 1/9, 1/9), ×8, 31 cm⁻¹, 4.9 km/s, 9.0 ps, 8.7%; branch 2 at q = (2/9, 0, 0), ×6, 21 cm⁻¹, 2.9 km/s, 21 ps, 4.9%; branch 1 at q = (2/9, 0, 0), ×6, 21 cm⁻¹, 2.9 km/s, 21 ps, 4.9%; branch 2 at q = (2/9, 2/9, 0), ×12, 30 cm⁻¹, 2.9 km/s, 11 ps, 4.4%; branch 2 at q = (1/3, 1/9, 1/9), ×24, 33 cm⁻¹, 2.6 km/s, 6.7 ps, 4.0%; branch 3 at q = (1/3, 1/9, 1/9), ×24, 54 cm⁻¹, 4.3 km/s, 2.1 ps, 3.3%; branch 2 at q = (1/9, 1/9, 1/9), ×8, 15 cm⁻¹, 2.4 km/s, 13 ps, 3.0%; branch 1 at q = (1/9, 1/9, 1/9), ×8, 15 cm⁻¹, 2.4 km/s, 13 ps, 3.0%. The modes nearest Γ also stand for the longer waves that the mesh misses, so their shares, and those of the lowest frequencies, depend on the mesh. The four-phonon rates are sampled at random, so the lifetime and share of a mode that is scattered mostly that way can be far off.", "It would be 18% higher without four-phonon scattering, the same with one isotope of each element, and the same by relaxation times, which treat every collision as resisting the flow. Tunnelling between modes gives 34% of it, or 0.39 W/(m K), which is left out of the shares of the heat above. Our own correction for the longest sound waves, which phono3py's mesh samples poorly, gives 9% of the conductivity. In grains of 100 nm, whose walls scatter every phonon, it is 1.01 W/(m K), or 89% as much. That includes 0.39 W/(m K) of tunnelling, which was calculated again with the walls' scattering added to the modes' widths. Of the heat in those grains, tunnelling aside, half is carried below 50 cm⁻¹ and nine tenths below 112, and the lowest three branches carry 78%. Tunnelling isn't calculated again for the mean values without four-phonon scattering and with one isotope of each element, but is held at 0.39 W/(m K).", "By the fitted force constants, the lowest optical mode at Γ is 81 cm⁻¹, with 56% of its kinetic energy on Zn and 44% on Cl; and the lowest mode of the waves that double the cell, at L, is 59 cm⁻¹, moving the atoms mostly across the wavevector, with 49% of its kinetic energy on Cl and 47% on Zn. A mode can be low because its atoms are heavy, so these shares needn't show which atom is held most loosely.", "At 600 K its phonons are strongly damped. Heat then also shifts their frequencies, which is left out, and can change the value by a third or more.", "A separate calculation of its harmonic spectrum, by frozen waves, found no imaginary mode at its own wavevectors."]}, "run_times": {"this_property": ["Drawing of randomly displaced supercells: 1 s on 4 vCPUs (AMD EPYC).", "r²SCAN single point, 34 runs: from 9 s to 21 s (both of those: 56 atoms, 2 k-points) on 4 vCPUs (AMD EPYC), summing to 8.7 min.", "r²SCAN single point, 14 runs: from 9 s (42 atoms, 9 k-points) to 15 s (70 atoms, 2×2×2 k-mesh) on 16 vCPUs (AMD EPYC), summing to 2.4 min.", "r²SCAN DFPT permittivity and Born charges with their ground state (14 atoms, 4×4×4 k-mesh, further k-points of its own for the field's response): 9 s on 16 vCPUs (AMD EPYC).", "phono3py and FourPhonon, phonon Boltzmann transport with three-phonon scattering and randomly sampled four-phonon processes, after a fit of force constants to given forces (14 atoms, 729 three-phonon q-points): 85 s on 16 vCPUs (Intel Xeon).", "Together these used 99 vCPU-minutes."]}}